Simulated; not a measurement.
{"formula": "BaAg6Si2", "space_group": "P4/mmm", "property": "Bader charges", "method": {"name": "r²SCAN, with Bader's analysis of the density", "program": "our DFT code", "known_error": "In our tests on over 100 crystals, our DFT code's and VASP's mean charges of an element differed by 0.01 e in the median, and by about 0.3 e at most, in perchlorates, where our DFT code's match a calculation with all the electrons."}, "notes": ["Sites are numbered by element in the order of the structure's list, and are given only where an element's atoms differ by 0.05 e or more.", "A Bader charge is not an oxidation state: in a salt it's usually smaller, and in an alloy it also counts how the atoms share the space.", "Our own script averages the atoms' charges, and gives any maximum of the density on a bond between two like atoms of a non-metal or metalloid to those atoms.", "Electrons between the atoms, as in an electride, count as an atom's unless the density has a maximum there."], "structure": {"cell": {"a": 4.596, "c": 8.448}, "sites": [["Ba", "1a", 0, 0, 0], ["Ag", "1b", 0, 0, 0.5], ["Ag", "1d", 0.5, 0.5, 0.5], ["Ag", "4i", 0, 0.5, 0.2995], ["Si", "2h", 0.5, 0.5, 0.146]], "relaxed_in": "r²SCAN", "starting_structure": "a calculated one from the Alexandria database"}, "values": {"mean_charges_e": {"Ba": 1.27, "Ag": -0.12, "Si": -0.28}, "charges_of_unlike_sites_e": {"Ag1": -0.05, "Ag2": 0.0, "Ag3": -0.17}, "mean_basin_volumes_Å3": {"Ba": 24.6, "Ag": 19.0, "Si": 20.0}}, "ground_state": {"method": "r²SCAN", "program": "our DFT code", "energy_above_hull_meV_per_atom": 47, "magnetic_order": "none"}, "run_times": {"this_property": ["Our DFT code, r²SCAN single point with Bader charges (9 atoms, 486 k-points): 25 s on 4 vCPUs (AMD EPYC)."]}}